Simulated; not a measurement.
{"material": "amorphous SiO₂/largely crystalline HfO₂ with an oxide layer of 50% Mg and 50% Sc, at 10.9×10¹⁴ cations/cm²", "family": "thinner and thicker dipole layers between amorphous silica and largely crystalline hafnia", "design": {"dopant": "Sc", "codopant": "Mg", "share": 50, "cations": 12}, "added_cations_1e14_per_cm2": {"Mg": 5.44, "Sc": 5.44}, "method": "Learned potentials made this structure. NEP89 quenched the two films, and PET-MAD relaxed them, and then, with every mass set to 25 u, melted the middle of the stack at 5000 K, held it at 3200 K for 4.5 ps, cooled it to 1400 K in 9 ps and then to 100 K, and relaxed it. r²SCAN at 500 eV (PAW, Γ point, dipole correction) then relaxed it for up to 12 steps, towards 0.12 eV/Å. Atoms tagged 0 stayed where the potentials put them, and those tagged 2 moved as one body. The undoped stacks' and crystalline oxides' values were calculated beforehand in the DFT code, with the same PAW files. A threshold shift is the vacuum step of a blank, which is the same stack with a layer of HfO₂, less this stack's. The blank's layer has as many cations as this one. What HSE06 adds to the blank is taken from a blank with eight. No cell was tested for whether bonds still join the silica to the hafnia.", "check_against_measurements": "At this dose the method failed its check. With La, Al and Y, mean shifts from the blank were 0.37 V off, where predicting no shift gives 0.29, though the three came out in the measured order. From the stack with no layer, which wasn't the check's zero, they were 0.20 V off. The measured values were interpolated or scaled from other doses, and the other elements and quantities are unchecked at this one. Measured with Mg alone, in other stacks: −0.2 V (Ritzenthaler et al., ICICDT 2015) and −0.5 V (Sato et al., VLSI Symposium 2008), both at unknown doses. Measured with Sc alone, in other stacks: −0.05 V for a whole film of its oxide, with fixed charge taken out (Adachi et al., ECS Transactions 11(4), 157, 2007).", "limits": "There is no silicon channel, gate metal or fixed charge, and the layer was put at the interface by hand. The potentials have no explicit long-range electrostatics. PET-MAD's energies favour large dipoles more than r²SCAN's do, so it probably exaggerates differences between layers. The slab's free faces can set its gap. The melt's height is fixed by an assumed volume for each oxide, which the added thickness mostly repeats.", "note": "This is one small glass. Its step scatters from glass to glass by 0.6 to 1.2 V, depending on the layer, so only the mean of many is a prediction. A state's shares are as the DFT code divides it among the atoms, and another division would give other shares.", "zero_of_the_shifts": "The blank only adds HfO₂ to HfO₂, which should shift nothing, yet its vacuum step lies 0.41 ± 0.05 V from that of the stack with no layer, for an unknown cause. So the zero of these shifts is unsure by about that much, and those from the blank were mostly more negative than the measured ones.", "threshold_shift_of_all_cells_V": {"mean": -0.558, "standard_error": 0.078, "cells": 127, "mean_from_the_stack_with_no_layer": -0.146}, "r2SCAN": {"vacuum_step_hafnia_less_silica_eV": -0.53, "slab_gap_eV": 4.185, "highest_filled_state_shares": {"O": 0.94, "Si": 0.0, "Hf": 0.06, "Sc": 0.0, "Mg": 0.0}, "lowest_empty_state_shares": {"O": 0.45, "Si": 0.03, "Hf": 0.18, "Sc": 0.3, "Mg": 0.03}, "threshold_shift_V": -0.995, "largest_force_left_eV_per_angstrom": 0.059, "dopants": {"Mg": {"effective_coordination_number": 3.84, "oxygen_bond_angstrom": 1.991, "share_of_its_oxygens_on_Si": 0.68, "share_of_its_oxygens_on_Hf": 0.16}, "Sc": {"effective_coordination_number": 4.38, "oxygen_bond_angstrom": 2.049, "share_of_its_oxygens_on_Si": 0.63, "share_of_its_oxygens_on_Hf": 0.3}}, "Si_O_Si_bridges": 38, "oxygens_on_one_Si": 20, "O_O_bonds": 0}, "structure_from_the_learned_potentials": {"cell_angstrom": [10.5, 10.5, 29.0], "elements": "O O Si Si O O O O O Si O O O Si Si Si O O Si O Si O O Si O Si O Si O O O O O O O Si Si O Si O Si Si Si O O O Si Si O Si O O O O Si O O Si O O O O O O Si O O O O O Si O Hf O O O O Hf Hf Hf O O O O O Hf O Hf O Hf O O O O Hf Hf O O Hf O O O Hf Hf Hf O O O O Hf O O Hf O O Hf Hf O O O O O O O O Hf O Hf O O O O Hf O O O Hf Hf O Hf O O Hf O Sc O O Mg O Sc O O O Mg O O Mg Sc Sc O O O O O Mg Mg Sc O Mg Sc O", "tags": "010111000101001111101011001110110110000000100001010000011011101101010011221212221111212121112222121211121222112221121122122111121112122122211212111111111111111111111111111", "positions_angstrom": [[4.548, 9.423, 6.105], [10.05, 3.727, 8.99], [1.286, 8.733, 8.714], [0.902, 3.805, 9.964], [0.044, 0.966, 15.055], [3.936, 1.577, 10.876], [8.358, 1.677, 8.275], [8.595, 7.397, 7.569], [8.01, 4.345, 7.38], [8.105, 6.026, 13.872], [7.079, 8.586, 5.616], [0.29, 4.566, 11.275], [4.397, 6.359, 8.492], [4.321, 5.8, 6.996], [1.824, 7.613, 15.04], [4.06, 1.544, 16.348], [8.955, 8.808, 9.684], [7.49, 10.074, 11.457], [9.22, 5.114, 11.335], [0.946, 1.65, 8.257], [9.342, 7.379, 9.042], [2.76, 8.645, 8.027], [5.944, 1.367, 9.532], [1.573, 1.375, 14.589], [8.089, 6.135, 5.389], [7.242, 4.876, 6.036], [1.164, 9.13, 18.217], [4.508, 2.297, 9.549], [8.661, 6.574, 15.284], [6.336, 0.711, 5.133], [7.076, 4.776, 13.928], [4.102, 5.919, 11.067], [6.229, 2.314, 7.173], [4.522, 6.574, 13.715], [2.102, 0.521, 13.313], [0.662, 1.818, 6.647], [0.393, 9.435, 6.04], [3.767, 2.085, 8.107], [6.037, 2.273, 5.575], [2.039, 2.406, 6.071], [8.977, 3.139, 7.844], [6.831, 1.205, 8.173], [0.754, 0.968, 9.737], [0.237, 0.528, 5.74], [6.647, 10.227, 7.552], [4.456, 2.57, 5.434], [3.451, 2.866, 6.69], [9.025, 9.873, 10.906], [1.895, 8.942, 5.598], [3.824, 5.244, 9.677], [9.952, 2.892, 6.562], [6.951, 3.549, 5.064], [3.434, 4.455, 6.972], [9.718, 8.455, 5.446], [8.378, 7.651, 5.981], [4.778, 3.885, 9.599], [2.25, 4.63, 9.502], [3.227, 8.516, 6.453], [9.765, 0.713, 10.356], [2.581, 0.951, 15.871], [1.299, 2.299, 10.526], [3.613, 6.975, 6.125], [5.05, 8.956, 14.557], [9.434, 5.642, 12.917], [6.135, 9.835, 6.055], [8.985, 6.238, 10.142], [0.512, 7.299, 8.891], [9.796, 9.246, 12.196], [0.296, 9.447, 7.653], [5.799, 5.492, 6.43], [4.232, 8.129, 13.414], [1.421, 9.936, 9.865], [1.436, 0.268, 22.407], [5.271, 9.022, 21.928], [7.983, 9.562, 14.754], [0.068, 0.271, 23.88], [8.686, 2.445, 19.032], [9.273, 2.017, 23.507], [1.436, 7.268, 22.406], [9.273, 9.016, 23.51], [7.266, 7.036, 12.902], [0.944, 1.625, 18.171], [3.827, 0.35, 20.06], [2.891, 7.803, 16.243], [5.316, 7.27, 23.886], [2.355, 0.295, 18.582], [8.128, 0.267, 23.935], [4.82, 5.522, 19.751], [2.548, 2.018, 22.123], [0.003, 5.661, 19.716], [6.386, 3.847, 20.255], [6.259, 2.092, 18.362], [0.069, 7.27, 23.88], [8.128, 3.768, 23.934], [4.021, 9.016, 23.511], [6.685, 7.268, 22.412], [1.246, 7.266, 20.211], [0.021, 5.523, 21.922], [10.442, 1.93, 19.787], [7.796, 2.018, 22.123], [9.165, 0.072, 19.733], [3.742, 1.774, 17.932], [7.406, 3.897, 18.426], [1.436, 3.768, 22.406], [5.041, 9.086, 19.847], [8.127, 7.267, 23.936], [5.317, 0.269, 23.884], [7.797, 5.519, 22.122], [9.166, 7.308, 20.008], [4.842, 2.16, 19.833], [7.799, 9.017, 22.124], [5.317, 3.769, 23.886], [4.02, 5.517, 23.512], [3.822, 3.795, 19.999], [1.176, 0.207, 20.306], [4.021, 2.016, 23.512], [7.584, 0.585, 18.6], [6.47, 7.426, 20.27], [0.022, 9.022, 21.923], [5.27, 5.522, 21.928], [3.737, 9.162, 18.175], [0.068, 3.769, 23.878], [2.876, 3.768, 23.934], [3.688, 5.789, 18.128], [10.106, 3.961, 15.374], [10.362, 8.963, 19.737], [0.878, 6.12, 17.937], [6.686, 0.267, 22.412], [6.421, 0.2, 20.26], [7.553, 3.572, 16.515], [8.942, 5.35, 18.354], [2.876, 0.267, 23.934], [2.541, 7.316, 18.368], [0.021, 2.022, 21.921], [2.55, 9.018, 22.12], [1.167, 6.141, 14.958], [9.272, 5.517, 23.508], [6.684, 3.768, 22.412], [5.27, 2.023, 21.928], [9.474, 9.61, 15.983], [0.678, 3.808, 20.17], [2.875, 7.267, 23.933], [7.659, 7.263, 18.652], [2.548, 5.518, 22.121], [5.522, 5.6, 12.435], [8.551, 0.701, 16.832], [0.567, 8.696, 15.023], [1.036, 9.444, 13.097], [7.476, 2.049, 14.292], [5.395, 10.476, 11.376], [3.889, 7.395, 20.035], [9.048, 8.527, 17.664], [1.911, 2.889, 14.023], [7.977, 8.796, 13.005], [6.392, 8.952, 18.125], [4.505, 2.673, 15.309], [0.763, 4.511, 13.866], [8.941, 2.356, 15.595], [10.093, 5.626, 16.357], [2.546, 8.162, 13.626], [5.158, 3.618, 12.685], [4.597, 8.797, 11.986], [5.209, 0.362, 16.276], [6.365, 5.703, 18.296], [7.101, 3.063, 12.658], [6.383, 0.34, 14.615], [4.851, 8.897, 16.513], [5.321, 0.877, 13.039], [6.22, 3.511, 15.123], [3.824, 2.224, 12.99], [8.028, 4.068, 11.316]]}, "structure_after_r2SCAN": {"cell_angstrom": [10.5, 10.5, 29.0], "elements": "O O Si Si O O O O O Si O O O Si Si Si O O Si O Si O O Si O Si O Si O O O O O O O Si Si O Si O Si Si Si O O O Si Si O Si O O O O Si O O Si O O O O O O Si O O O O O Si O Hf O O O O Hf Hf Hf O O O O O Hf O Hf O Hf O O O O Hf Hf O O Hf O O O Hf Hf Hf O O O O Hf O O Hf O O Hf Hf O O O O O O O O Hf O Hf O O O O Hf O O O Hf Hf O Hf O O Hf O Sc O O Mg O Sc O O O Mg O O Mg Sc Sc O O O O O Mg Mg Sc O Mg Sc O", "tags": "010111000101001111101011001110110110000000100001010000011011101101010011221212221111212121112222121211121222112221121122122111121112122122211212111111111111111111111111111", "positions_angstrom": [[4.548, 9.423, 6.105], [10.036, 3.727, 8.981], [1.286, 8.733, 8.714], [0.862, 3.823, 9.974], [-0.186, 1.626, 15.055], [3.9, 1.744, 10.868], [8.358, 1.677, 8.275], [8.595, 7.397, 7.569], [8.01, 4.345, 7.38], [7.949, 6.416, 13.58], [7.079, 8.586, 5.616], [0.246, 4.654, 11.234], [4.397, 6.359, 8.492], [4.321, 5.8, 6.996], [1.548, 8.221, 15.01], [3.79, 2.266, 16.248], [8.931, 8.802, 9.727], [7.433, 10.237, 11.432], [9.16, 5.135, 11.25], [0.946, 1.65, 8.257], [9.331, 7.398, 9.039], [2.76, 8.645, 8.027], [5.925, 1.442, 9.516], [1.339, 1.962, 14.536], [8.089, 6.135, 5.389], [7.242, 4.876, 6.036], [0.558, 10.205, 17.902], [4.497, 2.388, 9.53], [8.461, 7.159, 14.913], [6.336, 0.711, 5.133], [6.88, 5.215, 13.681], [3.901, 6.113, 10.997], [6.229, 2.314, 7.173], [4.342, 7.008, 13.719], [1.909, 1.014, 13.348], [0.662, 1.818, 6.647], [0.393, 9.435, 6.04], [3.767, 2.085, 8.107], [6.037, 2.273, 5.575], [2.039, 2.406, 6.071], [8.977, 3.139, 7.844], [6.831, 1.205, 8.173], [0.725, 0.981, 9.73], [0.237, 0.528, 5.74], [6.647, 10.227, 7.552], [4.456, 2.57, 5.434], [3.451, 2.866, 6.69], [8.943, 9.929, 10.899], [1.895, 8.942, 5.598], [3.755, 5.3, 9.662], [9.952, 2.892, 6.562], [6.951, 3.549, 5.064], [3.434, 4.455, 6.972], [9.718, 8.455, 5.446], [8.378, 7.651, 5.981], [4.758, 3.976, 9.585], [2.218, 4.613, 9.482], [3.227, 8.516, 6.453], [9.728, 0.725, 10.295], [2.312, 1.58, 15.868], [1.239, 2.316, 10.539], [3.613, 6.975, 6.125], [4.844, 9.437, 14.584], [9.294, 5.868, 12.751], [6.135, 9.835, 6.055], [8.908, 6.2, 10.026], [0.512, 7.299, 8.891], [9.715, 9.418, 12.229], [0.296, 9.447, 7.653], [5.799, 5.492, 6.43], [4.05, 8.567, 13.457], [1.407, 9.953, 9.858], [0.921, 1.267, 22.265], [4.756, 10.021, 21.786], [7.91, 10.174, 14.804], [-0.448, 1.271, 23.738], [8.231, 3.416, 18.889], [8.758, 3.017, 23.366], [0.92, 8.267, 22.264], [8.758, 10.015, 23.368], [7.134, 7.442, 12.617], [0.502, 2.673, 18.01], [3.334, 1.322, 19.902], [2.571, 8.533, 16.211], [4.801, 8.27, 23.744], [1.874, 1.283, 18.375], [7.612, 1.267, 23.794], [4.36, 6.459, 19.642], [2.033, 3.017, 21.982], [-0.495, 6.656, 19.599], [5.931, 4.818, 20.104], [5.812, 3.09, 18.155], [-0.447, 8.27, 23.739], [7.612, 4.768, 23.792], [3.505, 10.016, 23.369], [6.169, 8.267, 22.27], [0.745, 8.301, 20.045], [-0.495, 6.523, 21.781], [9.996, 2.915, 19.65], [7.281, 3.017, 21.982], [8.695, 1.075, 19.665], [3.378, 2.682, 17.763], [6.939, 4.867, 18.245], [0.92, 4.767, 22.265], [4.528, 10.052, 19.718], [7.612, 8.266, 23.795], [4.801, 1.269, 23.743], [7.281, 6.518, 21.981], [8.667, 8.26, 19.976], [4.394, 3.103, 19.678], [7.283, 10.016, 21.982], [4.801, 4.769, 23.744], [3.505, 6.516, 23.37], [3.371, 4.722, 19.888], [0.704, 1.175, 20.12], [3.506, 3.016, 23.371], [7.164, 1.616, 18.494], [5.957, 8.35, 20.171], [-0.494, 10.021, 21.782], [4.755, 6.522, 21.787], [3.204, 10.092, 18.069], [-0.448, 4.768, 23.737], [2.36, 4.768, 23.792], [3.16, 6.675, 18.078], [9.928, 4.618, 15.386], [9.841, 9.935, 19.569], [0.387, 7.09, 17.814], [6.17, 1.266, 22.271], [5.921, 1.198, 20.082], [7.314, 4.463, 16.37], [8.469, 6.301, 18.261], [2.36, 1.267, 23.793], [2.075, 8.229, 18.286], [-0.495, 3.022, 21.78], [2.034, 10.017, 21.978], [0.92, 6.748, 14.928], [8.757, 6.517, 23.367], [6.169, 4.768, 22.27], [4.754, 3.022, 21.786], [9.373, 10.402, 16.076], [0.19, 4.802, 20.047], [2.36, 8.267, 23.792], [7.177, 8.176, 18.597], [2.033, 6.517, 21.98], [5.322, 6.063, 12.381], [8.242, 1.473, 16.804], [0.31, 9.309, 14.985], [0.889, 9.926, 13.048], [7.257, 2.635, 14.362], [5.396, 10.735, 11.417], [3.405, 8.349, 19.927], [8.607, 9.417, 17.709], [1.69, 3.429, 13.93], [7.972, 9.11, 13.212], [5.871, 9.758, 18.026], [4.237, 3.293, 15.11], [0.613, 5.064, 13.891], [8.706, 3.084, 15.61], [9.741, 6.328, 16.238], [2.359, 8.657, 13.615], [4.952, 4.039, 12.558], [4.442, 9.144, 12.004], [4.938, 1.09, 16.209], [5.873, 6.643, 18.137], [6.832, 3.309, 12.573], [6.313, 0.899, 14.668], [4.423, 9.657, 16.491], [5.377, 1.359, 12.977], [5.986, 4.118, 15.0], [3.728, 2.611, 12.927], [8.045, 4.02, 11.281]]}, "run_times": ["melt and quench of 2 cells with the learned potential PET-MAD, 64 runs (171 atoms): 2,186 to 6,576 s each on 4 vCPUs (AMD EPYC, Intel Xeon).", "r²SCAN relaxation, 127 runs (171 atoms): 106 to 808 s each on 16 vCPUs (AMD EPYC, Intel Xeon).", "HSE06 single point, 4 runs (171 atoms): 643 to 748 s each on 16 vCPUs (AMD EPYC)."]}